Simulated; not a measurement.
{"formula": "Rb2CeU3O12", "space_group": "R-3m", "property": "effective masses", "method": {"name": "r²SCAN without spin–orbit coupling or phonons, as the bare bands' conductivity masses, averaged over each edge's carriers at 300 K", "program": "The DFT code and BoltzTraP2 26.3.1"}, "notes": ["A carrier's mass is the harmonic mean over directions.", "The distance to the next band is the least at one k-point, among the states within 0.1 eV of the edge.", "A density-of-states mass gives the effective density of states at 300 K, and can lie under the conductivity mass where a band isn't parabolic.", "Values are capped at 50 mₑ. A heavier mass is only rough, and the interpolation's noise can make it far too light.", "In reality an actinide's 5f bands are much changed by spin–orbit coupling and by correlation, which are left out, so the figures for any edge that is made of them are only a rough guide.", "Coordinates of k are in the reciprocal axes of the conventional cell.", "The remaining notes are on the crystal's structure and ground state.", "Where empty 5f levels set the gap, that in r²SCAN can be far narrower than a hybrid functional's, and we haven't tested it against measurement.", "With spin–orbit coupling a gap in r²SCAN is usually too narrow, so it needn't be nearer the real one than the gap without."], "caution": "Some of these results are doubtful; see the notes after them.", "structure": {"cell": {"a": 8.016, "c": 19.147}, "sites": [["Rb", "6c", 0, 0, 0.3435], ["Ce", "3a", 0, 0, 0], ["U", "9d", 0.5, 0, 0.5], ["O", "18h", 0.1228, 0.8772, 0.1866], ["O", "18h", 0.1351, 0.8649, 0.9356]], "relaxed_in": "r²SCAN", "starting_structure": "a calculated one from the Alexandria database"}, "values": {"electron_mass_mₑ": "over 50", "electron_masses_by_direction_mₑ": {"in the ab plane": "over 50", "along c": "over 50"}, "electron_density_of_states_mass_mₑ": 20, "effective_density_of_conduction_states_at_300_K_per_cm3": 2.2e+21, "conduction_bottom_at": "Γ", "distance_to_the_next_conduction_band_eV": 0.14, "hole_mass_mₑ": 4.2, "hole_masses_by_direction_mₑ": {"in the ab plane": 3.3, "along c": 9.3}, "hole_density_of_states_mass_mₑ": 8.2, "effective_density_of_valence_states_at_300_K_per_cm3": 5.9e+20, "valence_top_at": "zone-boundary point k = (0.5, 0, 0.5)", "distance_to_the_next_valence_band_eV": 0.01}, "ground_state": {"method": "r²SCAN", "program": "dft", "energy_above_hull_meV_per_atom": 65, "magnetic_order": "none"}, "notes_on_the_results": {"notes": ["Electrons, whose edge lies at Γ: 220 mₑ in the ab plane and 74 along c, with a harmonic mean of 130. Their density-of-states mass, with all bands and valleys, is 19.9 mₑ. At the edge's own wavevector, the next band lies 0.21 eV higher. Among the states within 0.1 eV of the edge, that vertical distance falls to about 0.14 eV.", "HSE06 puts the valence top near k = (0.33, 0.33, 0), so the holes' masses may differ from these.", "The conduction band may be cerium's 4f, which r²SCAN misplaces."], "on_the_method": {"known_error": "We have no test on bands as narrow as its electrons' and holes', whose masses depend strongly on the functional, and whose real carriers often hop as small polarons."}}, "run_times": {"this_property": ["r²SCAN single point with band energies (18 atoms, 3×3×3 k-mesh, bands at 26 k-points): 21 s on 4 vCPUs (Intel Xeon).", "r²SCAN single point with band energies, 3 runs (18 atoms, 3×3×3 k-mesh): from 8 s (bands at 164 k-points) to 23 s (bands at 320 k-points) on 16 vCPUs, summing to 43 s.", "BoltzTraP2, band interpolation and Boltzmann transport (18 atoms, 18 bands, 150 irreducible k-points): 7 s on 4 vCPUs (AMD EPYC).", "Together these used 13 vCPU-minutes."]}}